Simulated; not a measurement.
{"formula": "Ca2ZnSi2O7", "space_group": "P-42_1m", "property": "Pockels effect", "method": {"name": "r²SCAN perturbation theory for χ⁽²⁾, the Raman tensors, the Born charges and the vibrations at Γ, in a clamped cell at 0 K and at low optical frequency", "program": "The DFT code, with our own scripts for combining those by Veithen, Gonze and Ghosez's formula", "known_error": "In our tests on ten bulk crystals with gaps over 1.5 eV in r²SCAN, a main entry was typically 16% from the measured one and 0.6 to 1.3 times it, but three or four times off against films of AlN and GaN, and other entries were rougher."}, "notes": ["r is in Voigt's notation, with x, y and z along a, b and c. Symmetry gives the entries that aren't listed, and all change sign in the inverted crystal.", "Each largest value is over all polarisations of the light and directions of the field. The field's sense, which isn't given, is the one that makes r positive, and its parts' signs follow that.", "A field E changes the refractive index n by −n³rE/2.", "r²SCAN can make the gap of an oxide of Zn far too narrow and the electrons' response too large, as in our tests it made ZnO's d₃₃ three times what Zu et al. (arXiv:2304.14532) measured.", "The remaining notes are on the crystal's structure and ground state.", "The gap in r²SCAN is typically 20 to 30% too narrow, by our tests."], "structure": {"cell": {"a": 7.81, "c": 4.992}, "sites": [["Ca", "4e", 0.1681, 0.6681, 0.4967], ["Zn", "2a", 0, 0, 0], ["Si", "4e", 0.359, 0.859, 0.066], ["O", "2c", 0, 0.5, 0.8167], ["O", "4e", 0.3584, 0.8584, 0.746], ["O", "8f", 0.0823, 0.1852, 0.7796]], "relaxed_in": "r²SCAN", "starting_structure": "a measured one from the Crystallography Open Database"}, "values": {"largest_r_pm_per_V": 0.56, "largest_n3r_pm_per_V": 2.72, "largest_n3r_over_the_permittivity_along_the_field_pm_per_V": 0.23, "of_the_largest_r": {"light_polarised": "at θ = 46° from z and φ = 45° from x", "field": "at θ = 82° from z and φ = 45° from x", "electrons_part_pm_per_V": 0.03, "ions_part_pm_per_V": 0.53, "clamped_permittivity_along_the_field": 12.4, "vibrations_that_give_most": [{"frequency_cm-1": 124, "part_pm_per_V": 0.6, "kinetic_energy": "45% on Ca, 32% on O and 16% on Zn"}, {"frequency_cm-1": 267, "part_pm_per_V": 0.22, "kinetic_energy": "35% on Zn, 28% on O and 27% on Ca"}, {"frequency_cm-1": 258, "part_pm_per_V": -0.2, "kinetic_energy": "50% on O and 40% on Ca"}]}, "of_the_largest_n3r_over_the_permittivity": {"light_polarised": "at θ = 48° from z and φ = 45° from x", "field": "at θ = 58° from z and φ = 45° from x", "refractive_index": 1.696, "r_pm_per_V": 0.51, "electrons_part_pm_per_V": 0.03, "ions_part_pm_per_V": 0.48, "clamped_permittivity_along_the_field": 11.1, "vibrations_that_give_most": [{"frequency_cm-1": 124, "part_pm_per_V": 0.51, "kinetic_energy": "45% on Ca, 32% on O and 16% on Zn"}, {"frequency_cm-1": 267, "part_pm_per_V": 0.19, "kinetic_energy": "35% on Zn, 28% on O and 27% on Ca"}]}, "r_pm_per_V": {"r41": 0.55, "r63": 0.16}, "electrons_parts_pm_per_V": {"r41": 0.03, "r63": 0.03}, "ions_parts_pm_per_V": {"r41": 0.52, "r63": 0.13}, "refractive_indices_for_light_polarised": {"across c": 1.7, "along c": 1.691}}, "measured": ["The measured refractive index is 1.657, for visible light polarised along c (quoted by Fleischer et al., U.S. Geological Survey Bulletin 1627, 1984).", "The measured refractive index is 1.669, for visible light polarised in the basal plane (quoted by Fleischer et al., U.S. Geological Survey Bulletin 1627, 1984).", "An index that is measured with visible or near-infrared light lies above its long-wavelength limit, and the more so the nearer the light is to the gap.", "Measured: refractive index 1.66 (hardystonite, at 589 nm, along c).", "Measured: refractive index 1.67 (hardystonite, at 589 nm, in the basal plane).", "Measured: refractive index 1.669 (hardystonite, at 589 nm, in the basal plane).", "Measured: refractive index 1.6624 (hardystonite, at 589 nm, along c)."], "ground_state": {"method": "r²SCAN", "program": "dft", "energy_above_hull_meV_per_atom": 8, "magnetic_order": "none"}, "notes_on_the_results": {"notes": ["The electrons' response keeps r²SCAN's own gap, which is about 4.7 eV on its k-mesh, though a mesh can miss the band edges. The cell is clamped, as above its acoustic resonances, so the part that a piezoelectric strain adds is left out.", "The product n³r is largest for about the same light and field as r."]}, "run_times": {"this_property": ["r²SCAN DFPT Raman tensors and χ⁽²⁾ with their ground state (24 atoms, 16 k-points, 45-point k-mesh for the density and further k-points of its own for the field's response): 67 s on 16 vCPUs (AMD EPYC).", "r²SCAN DFPT Γ-point phonons, permittivity and Born charges with their ground state (24 atoms, 45 k-points, further k-points of its own for the field's response): 62 s on 16 vCPUs (Intel Xeon).", "Together these used 34 vCPU-minutes."]}}